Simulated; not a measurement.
{"formula": "ThOSe", "space_group": "P4/nmm", "property": "relaxed structure and ground state", "method": {"name": "r²SCAN", "program": "dft", "spin_orbit_shift_from": {"band gap": "r²SCAN+SOC", "formation energy": "r²SCAN+SOC"}, "in_general": "The crystal is relaxed with density functional theory in a plane-wave PAW code, using r²SCAN, a meta-GGA functional, with spin. DFT starts from a learned potential's guess (PET-MAD or PET-OMat) where that lies near the starting structure, and from the starting structure too where the guess goes far. A few collinear magnetic orders are tried wherever a moment survives, and the relaxation keeps the starting symmetry unless such an order lowers it. All this is at 0 K, for perfectly ordered crystals, without zero-point energy, spin–orbit coupling, a Hubbard U or long-range dispersion forces."}, "notes": ["Thorium has no stable isotope, so this crystal is radioactive."], "values": {"volume_Å3_per_atom": 19.22, "density_g_per_cm3": 9.42, "formation_energy_eV_per_atom": -3.225, "cohesive_energy_eV_per_atom": 6.99, "band_gap_eV": 1.23, "least_direct_gap_eV": 1.23, "formation_energy_with_spin_orbit_eV_per_atom": -3.223, "band_gap_with_spin_orbit_eV": 1.03, "magnetic_order": "none"}, "structure": {"origin_choice": 2, "cell": {"a": 4.038, "c": 7.071}, "sites": [["Th", "2c", 0.25, 0.25, 0.1876], ["O", "2a", 0.75, 0.25, 0], ["Se", "2c", 0.25, 0.25, 0.6384]], "relaxed_in": "r²SCAN", "starting_structure": "a measured one from the Crystallography Open Database", "before_relaxation": {"space_group": "P4/nmm", "origin_choice": 2, "cell": {"a": 4.018, "c": 7.02}, "sites": [["Th", "2c", 0.25, 0.25, 0.1896], ["O", "2a", 0.75, 0.25, 0], ["Se", "2c", 0.25, 0.25, 0.6367]]}}, "measured": ["Measured at 100 K: a = 4.018 Å and c = 7.020 Å (Koscielski et al., Inorganic Chemistry, 2012; COD 4329800). The relaxed volume is 1.7% larger. In the measured cell, the relaxed fractional coordinates put every atom within 0.02 Å of its measured place."], "notes_on_the_results": {"notes": ["Relaxed ThOSe: space group P4/nmm, 6 atoms in the primitive cell, 19.22 Å³ per atom, 9.42 g/cm³", "Neighbours: Th has 4 O at 2.42 Å and 5 Se (4 at 3.11 and 1 at 3.19 Å) [1 more Se at 3.88 Å]. O has 4 Th at 2.42 Å. Se has 5 Th (4 at 3.11 and 1 at 3.19 Å). The shortest Th–Th distance is 3.90 Å.", "Formation energy: −3.225 eV per atom, from fcc Th (space group Fm-3m), O₂ molecules and trigonal Se (space group P3_121).", "Magnetism: no moments survive from a start with parallel spins.", "Band gap (r²SCAN): 1.23 eV, direct, at Γ.", "Band gap in r²SCAN, with spin–orbit coupling: 1.03 eV, against 1.23 eV without it. With it the gap is direct, or nearly so.", "In r²SCAN the coupling raises the formation energy by 0.002 eV per atom, to −3.223."]}, "run_times": {"this_calculation": ["r²SCAN single point, 3 runs (6 atoms): from 5 s (72 k-points, spin-polarised) to 10 s (384 k-points) on 4 vCPUs (AMD EPYC), summing to 21 s.", "r²SCAN relaxation (6 atoms, 72 k-points, 7 steps): 9 s on 4 vCPUs (AMD EPYC).", "r²SCAN single point with band energies, 2 runs (6 atoms, 72 k-points): 7 s (bands at 3 k-points) and 9 s (bands at 63 k-points) on 4 vCPUs (AMD EPYC).", "r²SCAN+SOC single point with band energies (6 atoms, 75 k-points, bands at 9 k-points): 12 s on 4 vCPUs (AMD EPYC).", "r²SCAN+SOC single point with band energies (6 atoms, 75 k-points, with a search for the band edges over many further k-points): 7 s on 16 vCPUs (Intel Xeon).", "Together these used 5.7 vCPU-minutes."]}}